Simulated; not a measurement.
{"formula": "Cs2PtP2", "space_group": "Cmcm", "property": "refractive index and optical absorption", "method": {"name": "r²SCAN+rVV10 by independent particles, moved to HSE06's gap, without excitons, local fields, phonons or spin–orbit coupling", "program": "dft", "known_error": "In our tests on 54 crystals with direct gaps over 1.2 eV, it missed the refractive index measured below the gap by 3% on average, while Abbe numbers were about a quarter too high, and absorption near the edge was often only half the measured."}, "notes": ["If p, d or f levels of Pt form a band edge, spin–orbit coupling mixes them, which can brighten a weak or forbidden transition, though not one that parity forbids, and can shrink the spread between polarisations.", "The onsets share the error of HSE06's gap. In our tests on nine compounds of Pd, Pt or Ir without moments, none an oxide, fluoride or chloride, HSE06 missed the measured gap by 0.3 eV on average, either way.", "Coordinates of k are in the reciprocal axes of the conventional cell."], "caution": "Some of these results are doubtful; see the notes after them.", "values": {"refractive_index_at_long_wavelengths": 2.68, "electronic_permittivity": 7.19, "refractive_index_at_589_nm": 3.53, "refractive_index_at_589_nm_by_polarisation": {"along a": 2.84, "along b": 3.43, "along c": 4.2}, "birefringence_at_long_wavelengths": 0.482, "birefringence_at_589_nm": 1.361, "abbe_number": null, "onset_of_direct_absorption_at_1_per_μm_eV": 1.98, "onset_above_band_gap_eV": 0.48, "onset_of_direct_absorption_at_10_per_μm_eV": 2.22, "direct_absorption_at_589_nm_per_μm": 1.7, "efficiency_of_an_ideal_solar_cell_0.5_μm_thick_by_direct_absorption_percent": 19.6}, "structure": {"cell": {"a": 6.756, "b": 14.771, "c": 6.249}, "sites": [["Cs", "4c", 0, 0.2119, 0.25], ["Cs", "4c", 0, 0.5839, 0.25], ["Pt", "4a", 0, 0, 0], ["P", "8g", 0.1614, 0.9012, 0.25]], "relaxed_in": "r²SCAN+rVV10", "starting_structure": "a calculated one, made by putting other elements into a structure from the Materials Project or the Crystallography Open Database and relaxing it with the learned potential PET-OMat"}, "ground_state": {"method": "r²SCAN+rVV10", "program": "dft", "energy_above_hull_meV_per_atom": 0, "magnetic_order": "none"}, "notes_on_the_results": {"notes": ["Every transition is moved up by 0.67 eV, which makes the least direct gap 1.71 eV, as in HSE06. The band gap in HSE06 is 1.50 eV, and without phonons nothing is absorbed between the two.", "The transition across r²SCAN+rVV10's least direct gap, at a point near k = (0.58, 0, 0), is weak: its Kane energy 2|p|²/m is 0.10 eV, as a mean over polarisations (0.00 along a, 0.00 along b and 0.31 along c). The first transition at that point whose mean Kane energy is 1 eV or more lies 1.11 eV higher.", "Some polarisation reaches 1 per μm at 1.73 eV, and at 2.11 eV all of them do, a spread of 0.38 eV. By axis, it is first reached at 1.99 eV along a, 2.11 eV along b and 1.73 eV along c. In between, the strongest absorption falls back to 1.7 per μm, at 1.90 eV.", "Up to 9 eV, the mean ε₂, smoothed by 0.1 eV, has peaks of 10 at 2.8 eV, 6.1 at 4.9 eV, 4.5 at 6.8 eV and 4.1 at 8.5 eV.", "Light of 589 nm lies above the direct gap, so the index there is the real part of a complex one, which we haven't tested and which can change fast with the wavelength. The mean index rises by 0.3213 from 656 to 486 nm, for an Abbe number of 7.9, which doesn't count, since the crystal absorbs at or near those wavelengths.", "Sunlight (AM1.5G) offers 28.9 mA/cm² above the band gap of 1.50 eV, of which a film 500 nm thick on a mirror, with no reflection at its front, absorbs 17.9 by direct transitions. With only the radiative loss of a perfect absorber with that gap, a film's efficiency would be 19.6%.", "The remaining notes are on the crystal's structure and ground state.", "At its size, the gap in r²SCAN+rVV10 is typically 20 to 40% too narrow, by our tests, and can be under half the real one."]}, "run_times": {"this_property": ["HSE06 single point with band energies (10 atoms, 48 k-points, bands at 5 k-points): 30 s on 16 vCPUs (Intel Xeon).", "r²SCAN+rVV10 single point with independent-particle optics (10 atoms, 120 k-points, 60-point k-mesh for the optics, 111 bands, k·p interpolation between the k-points): 89 s on 4 vCPUs (Intel Xeon).", "r²SCAN+rVV10 single point with independent-particle optics (10 atoms, 120 k-points, 1 k-point for the optics, 27 empty bands): 48 s on 4 vCPUs (Intel Xeon).", "Together these used 17 vCPU-minutes."]}}